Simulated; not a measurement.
{"formula": "LaNiBN", "space_group": "P4/nmm", "property": "surface energy and work function", "of": {"face": "(1 1 0)", "termination": "half a plane of Ni, with LaBN at 1.32 Å beneath it as cut"}, "method": {"name": "r²SCAN on a slab", "program": "dft", "known_error": "In our r²SCAN tests, work functions were 0.2 eV too low on average and up to 0.7 (37 faces of 16 crystals), and five elements' mean surface energies within 21% of measurement; compounds' are untested."}, "notes": ["The slab has no spin, so any moment that Ni would take up at the face is left out.", "The surface stress is rough: in our test on one face of a metal, it went from 0.8 to 1.9 N/m with the mesh and the thickness.", "The cut leaves half of one plane on each side, and a face that ends in a whole plane can have very different values.", "The cut breaks 15.3 La–La (3.73 to 3.74 Å), 10.2 La–N (2.64 Å), 10.2 La–Ni (3.04 Å), 10.2 Ni–B (2.14 Å) and 5.1 Ni–Ni (2.64 Å) bonds per nm², besides 10.2 La–B (2.97 Å) contacts, for the two new faces together.", "The slab is bare and stoichiometric. A learned potential (PET-OMat) chose its cut and starting positions, from which r²SCAN relaxed it. A reconstruction may have been missed, and no other thickness was tried."], "structure": {"origin_choice": 2, "cell": {"a": 3.736, "c": 7.437}, "sites": [["La", "2c", 0.25, 0.25, 0.3231], ["Ni", "2a", 0.75, 0.25, 0], ["B", "2c", 0.25, 0.25, 0.8589], ["N", "2c", 0.25, 0.25, 0.6645]], "relaxed_in": "r²SCAN", "starting_structure": "a calculated one from the Materials Project", "slab": {"atoms": 64, "thickness_A": 10.6, "surface_cell": {"a": 5.28, "b": 14.87, "gamma": 90.0}}}, "values": {"surface_energy_J_per_m2": 1.17, "work_function_eV": 2.75, "tensile_surface_stress_averaged_over_directions_N_per_m": 1.5, "outer_atoms_move_out_from_slab_middle_A": {"Ni": -0.31}}, "ground_state": {"method": "r²SCAN", "program": "dft", "energy_above_hull_meV_per_atom": 4, "magnetic_order": "none"}, "notes_on_the_results": {"notes": ["Another cut of this face gives 1.26 J/m², as the mean of its two sides."]}, "run_times": {"this_property": ["The learned potential PET-OMat, first guess at the structure, which DFT may not use (8 atoms): 8 s on 4 vCPUs (AMD EPYC).", "The learned potential PET-OMat, screening and relaxations of candidate slabs, 3 runs (at most 112 atoms): from 44 s (1 face) to 5.0 min (13 faces) on 16 vCPUs (AMD EPYC), summing to 6.6 min.", "r²SCAN relaxation in a fixed cell, 4 runs (cell with vacuum): from 13 s (16 atoms, 100 k-points, 5 steps) to 96 s (64 atoms, 21 k-points, 6 steps) on 16 vCPUs, summing to 2.8 min.", "r²SCAN single point, 4 runs: from 19 s (8 atoms, 2,025 k-points) to 59 s (8 atoms, 2,200 k-points) on 4 vCPUs (AMD EPYC), summing to 2.3 min.", "r²SCAN single point, 4 runs: from 21 s (24 atoms, 120 k-points, cell with vacuum) to 63 s (64 atoms, 44 k-points, cell with vacuum) on 16 vCPUs (AMD EPYC), summing to 2.8 min.", "Together these used 3.4 vCPU-hours.", "These runs were for 4 cuts of its faces together."]}}